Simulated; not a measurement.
{"formula": "BaTe", "space_group": "P6_3/mmc", "property": "refractive index and optical absorption", "method": {"name": "r²SCAN with spin–orbit coupling, by independent particles, with the shift that would give HSE06's gap without the coupling, and without excitons, local fields or phonons", "program": "dft", "known_error": "In our tests it missed 15 measured gaps of compounds of Tl, Pb or Bi by 0.4 eV on average, mostly too low, and eight refractive indices were 4% too high."}, "notes": ["Each transition is smeared by 0.1 eV, which limits how well an onset is placed.", "The onsets share the error of HSE06's gap. In our tests on 150 semiconductors to which it gave 1 to 4 eV, HSE06 missed the measured gap by 0.3 eV on average, and was up to about 1 eV too narrow in ionic ones.", "The remaining notes are on the crystal's structure and ground state.", "The gap in r²SCAN+rVV10 is typically 20 to 30% too narrow, by our tests.", "With spin–orbit coupling a gap in r²SCAN+rVV10 is usually too narrow, so it needn't be nearer the real one than the gap without."], "values": {"refractive_index_at_long_wavelengths": 2.31, "electronic_permittivity": 5.35, "refractive_index_at_589_nm": 2.52, "refractive_index_at_589_nm_by_polarisation": {"across c": 2.51, "along c": 2.54}, "birefringence_at_long_wavelengths": 0.043, "birefringence_at_589_nm": 0.034, "abbe_number": null, "onset_of_direct_absorption_at_1_per_μm_eV": 2.55, "onset_above_band_gap_eV": 0.37, "onset_of_direct_absorption_at_10_per_μm_eV": 2.9, "direct_absorption_at_589_nm_per_μm": 0, "efficiency_of_an_ideal_solar_cell_0.5_μm_thick_by_direct_absorption_percent": 10.9}, "measured": ["Measured on BaTe (rock-salt, Fm-3m): electronic permittivity 5.3.", "Measured on BaTe (rock-salt, Fm-3m): electronic permittivity 5.66.", "Measured on BaTe (Fm-3m): refractive index 2.44 (at 589 nm).", "Measured on BaTe (cubic, Fm-3m): refractive index 2.44 (at 589 nm, 298 K).", "Measured on BaTe (Fm-3m): refractive index 2.52 (at 535 nm)."], "structure": {"cell": {"a": 4.859, "c": 8.538}, "sites": [["Ba", "2a", 0, 0, 0], ["Te", "2c", "1/3", "2/3", 0.25]], "relaxed_in": "r²SCAN+rVV10", "starting_structure": "a calculated one from the Alexandria database"}, "ground_state": {"method": "r²SCAN+rVV10", "program": "dft", "energy_above_hull_meV_per_atom": 81, "magnetic_order": "none"}, "notes_on_the_results": {"notes": ["Every transition is moved up by 0.39 eV, which without the coupling would make the least direct gap 2.53 eV, as in HSE06. The coupling narrows r²SCAN's least direct gap by 0.26 eV, to 1.88 eV, which the shift makes 2.27 eV. It narrows r²SCAN's band gap by 0.26 eV, and the same change turns the 2.45 eV in HSE06 into 2.18 eV.", "Some polarisation reaches 1 per μm at 2.45 eV, and at 2.64 eV all of them do, a spread of 0.19 eV. By axis, it is first reached at 2.64 eV across c and 2.45 eV along c.", "Up to 9 eV, the mean ε₂, smoothed by 0.1 eV, has a peak of 8.5 at 6.2 eV.", "The mean index rises by 0.2487 from 656 to 486 nm, for an Abbe number of 6.1, which doesn't count, since the crystal absorbs at or near those wavelengths.", "Sunlight (AM1.5G) offers 10.9 mA/cm² above the band gap of 2.18 eV, of which a film 500 nm thick on a mirror, with no reflection at its front, absorbs 6.3 by direct transitions. With only the radiative loss of a perfect absorber with that gap, a film's efficiency would be 10.9%.", "Without the coupling, by the same functional and shift, absorption would reach 1 per μm at 2.74 eV, which is 0.29 eV above its band gap of 2.45 eV; the index at 589 nm would be 2.50; a film's efficiency would be 7.9%.", "The remaining notes are on the crystal's structure and ground state.", "The crystal lies 81 meV per atom above another structure of this formula, a measured one (COD 9008602) in space group Fm-3m."]}, "run_times": {"this_property": ["r²SCAN single point, 2 runs (4 atoms): 4 s (75 k-points) and 8 s (320 k-points) on 4 vCPUs (Intel Xeon).", "r²SCAN single point with band energies, 2 runs (4 atoms, 75 k-points): 5 s (bands at 18 k-points) and 9 s (bands at 56 k-points) on 4 vCPUs (Intel Xeon).", "HSE06 single point with band energies (4 atoms, 75 k-points, bands at 3 k-points): 19 s on 16 vCPUs (Intel Xeon).", "r²SCAN+SOC single point with band energies (4 atoms, 75 k-points, with a search for the band edges over many further k-points): 8 s on 16 vCPUs (Intel Xeon).", "r²SCAN+SOC single point with independent-particle optics (4 atoms, 144 k-points, 31,104-point k-mesh for the optics, 132 bands): 16 min on 16 vCPUs (Intel Xeon).", "r²SCAN single point with independent-particle optics (4 atoms, 144 k-points, 31,104-point k-mesh for the optics, 66 bands): 69 s on 16 vCPUs (Intel Xeon).", "r²SCAN single point with independent-particle optics (4 atoms, 144 k-points, 66 bands, k·p interpolation between the k-points): 19 s on 4 vCPUs (Intel Xeon).", "Together these used 4.7 vCPU-hours."]}}